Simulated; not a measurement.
{"step": "Si–Si + H₂O → Si–OH + H–Si", "site": "a vacancy of O", "place": "4.5 Å into the amorphous SiO₂ from interface 1, monolayer MoS₂ under amorphous SiO₂", "stack": "amorphous SiO₂ on monolayer MoS₂", "series": ["the reactions of one O vacancy (at O130, a vacancy of O) in a stack of amorphous SiO₂ on monolayer MoS₂, by the reagent", "the step Si–Si + H₂O → Si–OH + H–Si, at the O vacancy of amorphous SiO₂ in a stack of amorphous SiO₂ on monolayer MoS₂, by its depth at interface 1, monolayer MoS₂ under amorphous SiO₂"], "model": "The clean cell has 183 atoms and is 12.7 × 11.0 Å in the plane. It repeats 6 Å of monolayer MoS₂ and 16 Å of amorphous SiO₂, with no vacuum. The periodic stack alternates unstrained monolayer MoS₂ with amorphous SiO₂, whose outermost O atoms are 14 Å apart, across van der Waals gaps. The oxide's faces have 2.9 hydroxyl groups per nm². The oxide was melted and quenched alone, between flat walls, on the learned potential NEP89, and then annealed on the learned potential PET-MAD, while a restraint kept the film from polarising along the normal. This one was chosen from 8 that r²SCAN+rVV10 relaxed, by their energies, gaps, built-in fields and odd coordinations. r²SCAN+rVV10 aged it by keeping whichever of 84 local disturbances lowered it, and relaxed its atoms and its period. It is one model of many possible local structures.", "method": "Plane-wave PAW DFT in our DFT code, with waves that fade out about a cutoff of 510 eV and end at 561, the one k-point (¼, ¼, ¼) and 0.01 eV of Gaussian smearing. A model of springs sketched routes for this step, with its possible partners and the sides from which they meet. A learned potential followed those, and proposed 4 routes. The meta-GGA r²SCAN took a single point at each one's top, and relaxed the ends of each, with all atoms free in a fixed lattice. It ran a climbing-image nudged elastic band of five inner images on 2 of them, and the one with about the lowest top is given, with a preference for the named bonds and for low ends. That path dipped under an end, so it was run again from the dip. The screened hybrid HSE06 then relaxed that route's ends and band again. The values in the double range-separated hybrid HISS are single points on HSE06's structures. The values in the GGA RPBE are single points on r²SCAN's structures. In this stack r²SCAN has rVV10 and HSE06 has D3(BJ), and the others have no dispersion. The periodic images of each stage's fitted dipole are removed by this study's own model of layered dielectrics. In the model that corrects for periodic images, the sheet has its bulk crystal's permittivities over one layer's spacing, and a further 0.6 Å of vacuum, with smoothed edges, parts it from the insulator on each side. That width was fitted to the far atoms' potentials in 58 charged states of such stacks with glasses, and in five with h-BN. Every functional's start, top and end were solved with a search for lower electronic states. This is one step at one site of one model, and another mechanism can be lower. The energies have no vibrations, tunnelling or temperature.", "known_errors": "Against 10 measured activation energies of H₂'s reaction with dangling bonds and of the H's loss, with zero-point terms, HSE06 was 0.35 eV off on average (16% of their size). That missed our marks, but beat predicting no change between like cases. The others' mean misses were: HISS 0.36 eV (17%), r²SCAN 0.39 eV (18%). At the Si and Ge of a channel, its barriers counted from H₂ in the gas were on average 0.33 eV too low (21%), and its energies to free an H atom 0.48 eV too high (18%). Some of the measured barriers count from H₂ dissolved in the oxide, which could move that first error by 0.1 eV (6%) either way. Those are all in Si, SiGe, SiC or SiO₂, and no other material's, passivant's or step's energy was checked. In 162 cases drawn at random, a wider search from another seed found a top over 0.1 eV lower in r²SCAN for 11, by up to 1.05 eV (65% of its barrier). In 124 cases, VASP's r²SCAN barrier on the same structures differed by 0.01 eV on average (0.9%). A site alone was relaxed once from the clean stack's structure, with no search for lower forms. ", "notes": ["In HSE06 and r²SCAN an atom over 5 Å away moves by over 0.4 Å between the ends, so the energies may include a change in the stack itself.", "In r²SCAN another route's start, with the reactants placed otherwise, lies 0.06 eV under this one's, so the barrier from there is that much higher.", "In r²SCAN another route's end, with the products placed otherwise, lies 0.06 eV under this one's, so the barrier from there is that much higher."], "conventions": "The reaction energy is the end's less the start's. Each is this route's own local minimum, with the reactants or the products side by side, and their lowest form can lie well under it. Atoms keep their numbers in the clean stack, but for added ones and the site's own H, which follow those, and z runs across the layers. Each near atom is given in one periodic image, so a bond may cross the cell's edge. An IAO charge is an atom's charge in our DFT code's intrinsic atomic orbitals.", "bonds_in_HSE06": {"broken": ["Si59–Si80", "O184–H186"], "formed": ["Si59–H186", "Si80–O184"]}, "barrier_eV": {"HSE06": 2.23, "HISS": 2.39, "r²SCAN": 2.06, "RPBE": 2.33}, "reverse_barrier_eV": {"HSE06": 2.76, "HISS": 3.13, "r²SCAN": 2.74, "RPBE": 2.68}, "reaction_energy_eV": {"HSE06": -0.53, "HISS": -0.74, "r²SCAN": -0.67, "RPBE": -0.35}, "eV over the neutral site alone and H₂O in the gas": {"start": {"HSE06": -0.6, "HISS": -0.33, "r²SCAN": -0.63, "RPBE": -0.1}, "top": {"HSE06": 1.63, "HISS": 2.06, "r²SCAN": 1.44, "RPBE": 2.22}, "end": {"HSE06": -1.13, "HISS": -1.07, "r²SCAN": -1.3, "RPBE": -0.45}}, "agreement_of_the_functionals": {"spread_of_the_barrier": "0.33 eV, or 15% of HSE06's barrier", "all_give_the_reaction_energy_one_sign": true}, "paths": {"HSE06": {"distance_along_it_angstrom": [0.0, 1.79, 3.5, 5.72, 7.52, 8.9, 11.83], "uncorrected_energy_eV": [0.0, 0.14, 0.29, 2.23, -0.14, -0.46, -0.53], "lengths_angstrom": {"Si59–Si80": [2.39, 2.38, 2.38, 2.8, 3.42, 3.5, 3.55], "Si59–H186": [3.05, 3.04, 2.86, 1.78, 1.43, 1.44, 1.44], "Si80–O184": [3.9, 3.22, 2.79, 1.86, 1.64, 1.63, 1.63], "O184–H186": [0.96, 0.96, 0.96, 1.21, 2.21, 2.39, 2.45]}}, "r²SCAN": {"distance_along_it_angstrom": [0.0, 1.79, 3.75, 5.74, 7.51, 9.18, 11.13], "uncorrected_energy_eV": [0.0, 0.1, 0.31, 2.06, -0.27, -0.64, -0.67], "lengths_angstrom": {"Si59–Si80": [2.39, 2.38, 2.39, 2.79, 3.4, 3.5, 3.53], "Si59–H186": [3.01, 3.12, 2.78, 1.79, 1.43, 1.44, 1.45], "Si80–O184": [3.78, 3.19, 2.67, 1.88, 1.65, 1.63, 1.63], "O184–H186": [0.96, 0.96, 0.96, 1.22, 2.21, 2.43, 2.46]}}}, "hydrogen's_vibrations_in_r²SCAN": {"moving_atoms_with_all_others_held": ["H186"], "harmonic_modes_per_cm": {"start": [387, 1111, 3687], "top": ["1169i", 1101, 1621], "end": [883, 970, 2397]}, "zero_point_energy_to_add_eV": {"barrier": {"H": -0.153, "D": -0.108}, "reverse_barrier": {"H": -0.095, "D": -0.067}, "reaction_energy": {"H": -0.058, "D": -0.041}}}, "rates": {"about": "Estimates as (kT/h) exp(−barrier/kT), with any zero-point term above, and with no entropy or tunnelling. They are for atoms that already lie as at that end, so the supply of a reactant isn't in them. A barrier under 0.15 eV has none, nor has a path with no top between its ends, or an end that is held or that lies over a dip. The isotope ratio is from the harmonic partition functions of the modes above. An error of 0.1 eV is a factor of 18 at 125 °C, and of 6 at 400 °C.", "forward at 125 °C": {"log10_per_second": {"HSE06": -13.4, "HISS": -15.4, "r²SCAN": -11.2, "RPBE": -14.6}, "spread_in_decades": 4.2, "rate_over_that_with_D_for_every_moving_H": 4.3}, "forward at 400 °C": {"log10_per_second": {"HSE06": -2.4, "HISS": -3.6, "r²SCAN": -1.1, "RPBE": -3.2}, "spread_in_decades": 2.5, "rate_over_that_with_D_for_every_moving_H": 2.6}, "reverse at 125 °C": {"log10_per_second": {"HSE06": -20.8, "HISS": -25.5, "r²SCAN": -20.6, "RPBE": -19.8}, "spread_in_decades": 5.7, "rate_over_that_with_D_for_every_moving_H": 2.4}, "reverse at 400 °C": {"log10_per_second": {"HSE06": -6.8, "HISS": -9.6, "r²SCAN": -6.7, "RPBE": -6.2}, "spread_in_decades": 3.4, "rate_over_that_with_D_for_every_moving_H": 1.8}}, "electrons_in_HSE06": {"gap of monolayer MoS₂, eV": 2.12, "start": {"iao_charges": {"O184": -0.77, "H185": 0.39, "H186": 0.41, "Si59": 1.39, "Si80": 1.42}, "localised orbitals over the valence edge of monolayer MoS₂": [{"eV": -1.92, "spin": "both", "filling": 1.0, "largest_shares": {"Si59": 0.22, "Si80": 0.21, "O142": 0.1, "O101": 0.08}}]}, "top": {"iao_charges": {"O184": -0.77, "H185": 0.41, "H186": 0.18, "Si59": 1.34, "Si80": 1.66}, "localised orbitals over the valence edge of monolayer MoS₂": [{"eV": -0.8, "spin": "both", "filling": 1.0, "largest_shares": {"H186": 0.2, "Si59": 0.17, "O184": 0.16, "O142": 0.09}}]}, "end": {"iao_charges": {"O184": -0.85, "H185": 0.41, "H186": -0.18, "Si59": 1.57, "Si80": 1.84}, "localised orbitals over the valence edge of monolayer MoS₂": [{"eV": -2.35, "spin": "both", "filling": 1.0, "largest_shares": {"H186": 0.33, "O151": 0.17, "O128": 0.1, "O184": 0.09}}]}}, "ends_in_HSE06": {"start": [{"atom": "O184", "bonds_angstrom": {"H186": 0.96, "H185": 0.964}, "bond_angles_degrees": [105.9]}, {"atom": "H185", "bonds_angstrom": {"O184": 0.964}}, {"atom": "H186", "bonds_angstrom": {"O184": 0.96}}, {"atom": "Si59", "bonds_angstrom": {"O101": 1.613, "O151": 1.639, "O128": 1.64, "Si80": 2.387}, "bond_angles_degrees": [104.7, 107.3, 107.3, 108.3, 109.4, 119.4]}, {"atom": "Si80", "bonds_angstrom": {"O159": 1.622, "O142": 1.633, "O171": 1.634, "Si59": 2.387}, "bond_angles_degrees": [95.3, 101.5, 110.6, 113.8, 116.8, 119.3]}], "end": [{"atom": "O184", "bonds_angstrom": {"H185": 0.957, "Si80": 1.628}, "bond_angles_degrees": [115.9]}, {"atom": "H185", "bonds_angstrom": {"O184": 0.957}}, {"atom": "H186", "bonds_angstrom": {"Si59": 1.442}}, {"atom": "Si59", "bonds_angstrom": {"H186": 1.442, "O101": 1.608, "O151": 1.613, "O128": 1.631}, "bond_angles_degrees": [101.6, 107.8, 108.1, 109.5, 109.8, 119.5]}, {"atom": "Si80", "bonds_angstrom": {"O171": 1.609, "O159": 1.617, "O184": 1.628, "O142": 1.639}, "bond_angles_degrees": [105.7, 108.0, 108.8, 111.0, 111.4, 111.8]}]}, "near_atoms_in_HSE06_angstrom": {"start": {"H186": [-0.76, 1.79, -1.5], "O184": [0.09, 1.88, -1.92], "Si59": [-0.27, 0.88, 1.38], "Si80": [1.61, -0.46, 0.79], "H185": [0.06, 1.32, -2.7], "O128": [-1.7, 0.63, 0.63], "O101": [0.11, 2.41, 1.04], "O159": [1.32, -1.78, -0.11], "O142": [2.05, -0.79, 2.33], "O171": [2.86, 0.22, -0.03], "O136": [-2.48, -1.81, 0.65], "O106": [-0.75, -3.19, -0.84], "O151": [-0.53, 0.73, 2.99], "Si56": [-2.99, -0.3, 0.96], "Si67": [0.71, -3.27, -0.12], "Si71": [-2.29, -2.96, -0.48], "Si50": [0.82, 3.78, 1.45], "O134": [0.58, -3.68, 1.44], "H176": [0.55, 3.61, -2.15], "Si73": [2.33, -1.86, 3.49], "Si83": [4.28, 0.95, 0.22], "O155": [-3.39, -0.08, 2.53], "O97": [0.96, -2.4, 4.17], "O94": [0.76, 4.56, -2.17], "Si68": [-0.94, 1.49, 4.35], "O158": [4.41, 0.91, 1.84], "S24": [0.17, 0.38, -4.94], "O90": [3.22, -3.01, 2.81], "O173": [-1.55, 2.96, 4.01], "O111": [0.4, 1.63, 5.26], "S27": [-1.42, 3.14, -4.94], "S39": [1.77, 3.14, -4.94]}, "top, those over 0.1 Å from the start": {"H186": [0.0, 0.0, 0.0], "O184": [0.63, -0.04, -1.03], "Si59": [-0.44, 0.86, 1.49], "Si80": [1.66, -0.62, 0.4], "H185": [0.45, -0.72, -1.69], "O128": [-1.97, 0.86, 0.9], "O101": [0.18, 2.3, 1.13], "O159": [1.69, -2.14, -0.17], "O142": [1.86, -0.78, 2.05], "O171": [2.98, 0.13, -0.15], "O136": [-2.43, -1.7, 0.73], "O106": [-0.7, -3.04, -0.78], "O151": [-0.55, 0.72, 3.12], "Si56": [-3.11, -0.27, 1.11], "Si67": [0.75, -3.44, -0.15], "Si71": [-2.25, -2.85, -0.41], "Si50": [0.83, 3.7, 1.51], "O134": [0.59, -3.82, 1.4], "H176": [0.91, 3.29, -2.46], "Si73": [2.19, -1.75, 3.3], "O155": [-3.56, -0.17, 2.68], "O97": [0.86, -2.35, 4.01], "O94": [0.75, 4.19, -2.16], "Si68": [-0.96, 1.56, 4.44], "S24": [0.31, 0.32, -4.91], "O90": [3.18, -2.9, 2.73], "O111": [0.38, 1.7, 5.35], "S27": [-1.28, 3.08, -4.91], "S39": [1.91, 3.07, -4.92]}, "end, those over 0.1 Å from the start": {"H186": [-0.26, -0.61, 2.06], "O184": [0.64, -0.11, -0.17], "Si59": [-0.72, 0.75, 2.05], "Si80": [1.9, -0.96, 0.39], "H185": [-0.04, -0.61, -0.63], "O128": [-1.97, 0.86, 1.01], "O101": [0.32, 1.94, 1.76], "O159": [1.8, -2.46, -0.18], "O142": [1.94, -0.96, 2.03], "O171": [3.21, -0.26, -0.23], "O136": [-2.52, -1.69, 0.72], "O106": [-0.72, -3.02, -0.7], "O151": [-1.26, 0.93, 3.56], "Si56": [-3.15, -0.24, 1.1], "Si67": [0.69, -3.63, -0.13], "Si71": [-2.29, -2.85, -0.4], "Si50": [0.78, 3.45, 1.53], "O134": [0.53, -4.05, 1.41], "H176": [0.65, 3.13, -2.66], "Si73": [2.13, -1.84, 3.38], "Si83": [4.32, 0.82, 0.2], "O155": [-3.68, -0.2, 2.64], "O97": [0.72, -2.31, 4.07], "O94": [0.7, 4.08, -2.52], "Si68": [-1.26, 1.77, 4.91], "O158": [4.28, 0.83, 1.82], "S24": [0.56, 0.29, -5.07], "O90": [3.14, -3.02, 2.9], "O173": [-1.79, 3.25, 4.54], "O111": [0.24, 1.76, 5.53], "S27": [-1.03, 3.04, -5.09], "S39": [2.16, 3.04, -5.09]}}, "other_routes_in_r²SCAN": ["Its top lies 0.02 eV over the given one's."], "run_times": ["r²SCAN relaxation in our DFT code (183 atoms): 63 s on 16 vCPUs (AMD EPYC).", "r²SCAN single point with a search for lower states in our DFT code, 5 runs (182 to 185 atoms): 199 to 324 s each on 16 vCPUs (AMD EPYC, Intel Xeon).", "sketches of the reaction's routes from a model of springs: 4 s on 2 vCPUs (AMD EPYC).", "searches for saddles and their ends with a learned potential, and not DFT (185 atoms): 159 s on one shared H100.", "r²SCAN single point in our DFT code, 4 runs (185 atoms): 24 to 69 s each on 16 vCPUs (AMD EPYC, AMD EPYC 9755, Intel Xeon).", "r²SCAN relaxation of a reaction's end in our DFT code, 11 runs (182 to 185 atoms): 82 to 279 s each on 16 vCPUs (AMD EPYC, Intel Xeon).", "r²SCAN elastic band in our DFT code, 3 runs (185 atoms): 704 to 2,086 s each on 16 vCPUs (AMD EPYC, AMD EPYC 9755, Intel Xeon 6975P-C).", "HSE06 relaxation in our DFT code (183 atoms): 453 s on 16 vCPUs (AMD EPYC).", "HSE06 single point with a search for lower states in our DFT code, 2 runs (182 to 183 atoms): 909 to 3,636 s each on 16 vCPUs (AMD EPYC, Intel Xeon Platinum 8488C).", "HSE06 relaxation of a reaction's end in our DFT code, 3 runs (182 to 185 atoms): 350 to 910 s each on 16 vCPUs (Intel Xeon).", "HSE06 elastic band in our DFT code (185 atoms): 5,095 s on 16 vCPUs (AMD EPYC).", "HSE06 single point with a search for lower states in our DFT code, 3 runs (185 atoms): 35 s each on one H100.", "HISS single point with a search for lower states in our DFT code, 3 runs (185 atoms): 56 s each on one H100.", "HISS single point with a search for lower states in our DFT code, 2 runs (182 to 183 atoms): 1,029 to 1,391 s each on 16 vCPUs (AMD EPYC).", "RPBE single point with a search for lower states in our DFT code, 5 runs (182 to 185 atoms): 59 to 105 s each on 16 vCPUs (AMD EPYC, AMD EPYC 9R45, Intel Xeon).", "r²SCAN displacements of hydrogen in our DFT code, 3 runs (185 atoms): 98 to 320 s each on 16 vCPUs (AMD EPYC, Intel Xeon)."]}